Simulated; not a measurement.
{"formula": "Tl3Mn2USe6", "space_group": "C2/m", "property": "orbital make-up of the electronic states", "method": {"name": "r²SCAN+rVV10, with Löwdin's projections of the states", "program": "our DFT code", "known_error": "In our tests on 61 crystals, our DFT code and VASP agreed within 0.05 eV on a centre and 1 point on a share nine times in ten, but another choice of orbitals often changes a share by 10 to 60% of itself, and typically moves a centre by 0.1 eV, or by 0.3 for an early metal's d and 0.7 for a metal's p."}, "notes": ["Our DFT code projects the states on free atoms' orbitals, made orthogonal by Löwdin's method, and our own script averages over energy, so counts and shares are approximate.", "A shell's centre is the mean energy of the middle 80% of its filled states, over all its element's atoms, and its marks are the means around their 10% and 90% points. Its count includes its share of the bonds, so a formally empty shell has one too.", "Energies are from the valence-band top, and states are counted down to −12 eV, or −17 for Tl 6s, Tl 6p, U 6d and Se 4p. A shell may have gaps between its marks, so its centre is a mean and needn't be a level. Weight in a distant band can pull a mark far out, and the centre too.", "In reality the 5f states of U are much changed by spin–orbit coupling and by correlation, which are left out, so their figures are only a rough guide.", "The shares of the highest filled and the lowest empty state are means over any states that are degenerate with them. Those within 0.3 eV can differ, since a flatter band nearby can outweigh that state.", "The rest of the states lies in shells that aren't named, such as most elements' outer s, or in no orbital, as between the atoms. Most metals' empty p shells aren't projected on, so their neighbours' counts and shares take in part of that weight.", "The d shell of U is wide enough to take in part of the neighbours' states, so its weight in the filled states can be too high.", "These states are calculated without spin–orbit coupling, which would split Se 4p and Tl 6p.", "The remaining notes are on the crystal's structure and ground state.", "A partly filled 5f shell has several states in r²SCAN, and a calculation can end in one that is up to 0.1 eV per atom above the lowest, with another gap and another ranking of the magnetic orders.", "The ground state's moments on uranium are the spins alone, without the orbital moments that spin–orbit coupling brings. The real moments on uranium, and their order, may be quite different, or they may vanish.", "r²SCAN puts the filled 5f levels of uranium too high and the empty ones too low, so the real gap may be much wider than r²SCAN's.", "r²SCAN+rVV10 can choose the wrong magnetic order, or give one to a crystal that really has none."], "caution": "The crystal's structure or ground state is in some doubt; see the notes after the results.", "structure": {"cell": {"a": 6.815, "b": 11.8, "c": 8.047, "beta": 106.38}, "sites": [["Tl", "2a", 0, 0, 0], ["Tl", "4g", 0, 0.3352, 0], ["Mn", "4h", 0, 0.1669, 0.5], ["U", "2d", 0, 0.5, 0.5], ["Se", "4i", 0.2277, 0, 0.6983], ["Se", "8j", 0.2348, 0.3311, 0.6982]], "relaxed_in": "r²SCAN+rVV10", "starting_structure": "a calculated one from the Alexandria database"}, "values": {"filled_shells": {"Tl 6s": {"electrons_per_atom": 1.9, "centre_eV": -4.91, "lower_mark_eV": -6.6, "upper_mark_eV": -1.4}, "Tl 6p": {"electrons_per_atom": 1.0, "centre_eV": null, "lower_mark_eV": null, "upper_mark_eV": -1.3}, "Mn 3d": {"electrons_per_atom": 5.3, "centre_eV": -3.17, "lower_mark_eV": -4.1, "upper_mark_eV": -1.4}, "U 6d": {"electrons_per_atom": 2.6, "centre_eV": null, "lower_mark_eV": null, "upper_mark_eV": -1.7}, "U 5f": {"electrons_per_atom": 2.9, "centre_eV": -1.15, "lower_mark_eV": -2.5, "upper_mark_eV": -0.5}, "Se 4p": {"electrons_per_atom": 4.6, "centre_eV": -2.68, "lower_mark_eV": -4.8, "upper_mark_eV": -1.0}}, "shares_within_0.3_eV_of_the_valence_band_top_percent": {"Se 4p": 61, "Mn 3d": 19, "U 5f": 9, "Tl 6s": 3, "Tl 6p": 3, "U 6d": 2, "the rest": 2}, "shares_within_0.3_eV_of_the_conduction_band_bottom_percent": {"U 5f": 67, "Se 4p": 21, "Tl 6p": 6, "Mn 3d": 1, "Tl 6s": 1, "the rest": 4}, "shares_of_the_highest_filled_state_percent": {"Se 4p": 74, "Mn 3d": 20, "U 5f": 3, "Tl 6p": 1, "the rest": 1}, "shares_of_the_lowest_empty_state_percent": {"U 5f": 74, "Se 4p": 14, "Tl 6p": 7, "the rest": 5}, "other_spins_edge_below_the_valence_band_top_eV": 0.22, "other_spins_edge_above_the_conduction_band_bottom_eV": 0.5, "top_and_bottom_have_opposite_spins": false}, "ground_state": {"method": "r²SCAN+rVV10", "program": "our DFT code", "energy_above_hull_meV_per_atom": 0, "magnetic_order": "ferromagnetic", "kind_of_order_is_decided_in_this_method": false}, "notes_on_the_results": {"notes": ["Part of Tl 6p lies far down, among the s bands, which pull its lower mark down to −12.9 eV, and can pull its centre too, which comes out at −5.00 eV, so neither is given as a value.", "Part of U 6d lies far down, among the s bands, which pull its lower mark down to −13.0 eV, and can pull its centre too, which comes out at −4.74 eV, so neither is given as a value.", "The remaining notes are on the crystal's structure and ground state.", "The magnetic order is undecided, since the lowest states are too close to rank with confidence.", "The gap depends on the order: in r²SCAN+rVV10 and on the same k-points, another state, with opposed spins and no net moment, has a gap that is 0.11 eV wider."]}, "run_times": {"this_property": ["Our DFT code, r²SCAN+rVV10 single point with density of states (12 atoms, 100 k-points, 700-point k-mesh for the density of states, spin-polarised): 2.0 min on 16 vCPUs (Intel Xeon)."]}}